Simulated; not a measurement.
{"formula": "Ba5Zn2Sn", "space_group": "I4/mcm", "property": "a calculation that gave no result", "of": {"calculation": "the spins' linear response", "settings": {"transition": "Curie", "functional": "r2SCAN"}}, "method": {"name": "the spins' linear response, for the crystal as relaxed in r²SCAN", "program": "dft"}, "notes": ["The remaining notes are on the crystal's structure and ground state.", "r²SCAN can give a metal moments that are too large, or that the real one lacks, and can choose the wrong order."], "caution": "The crystal's structure or ground state is in some doubt; see the notes after the results.", "structure": {"cell": {"a": 8.854, "c": 17.006}, "sites": [["Ba", "4c", 0, 0, 0], ["Ba", "16l", 0.1804, 0.6804, 0.146], ["Zn", "8h", 0.3986, 0.8986, 0], ["Sn", "4a", 0, 0, 0.25]], "relaxed_in": "r²SCAN", "starting_structure": "a calculated one from the Alexandria database"}, "ground_state": {"method": "r²SCAN", "program": "dft", "energy_above_hull_meV_per_atom": 35, "magnetic_order": "ferromagnetic"}, "notes_on_the_results": {"notes": ["The calculation in r²SCAN gave no ordering temperature. The response couldn't be completed, as happens where a moment dies on the finer mesh or the state is unstable, so there are no values.", "The remaining notes are on the crystal's structure and ground state.", "A distortion to a lower symmetry strains the crystal by up to 0.3% and shifts atoms by up to 0.03 Å, which is averaged out in the structure that is given."]}, "run_times": {"this_calculation": ["r²SCAN single point (16 atoms, 3×3×3 k-mesh, spin-polarised, light settings): 1.8 min on 4 vCPUs (Intel Xeon).", "r²SCAN single point with exchange couplings, stopped by an error (16 atoms, 128 k-points, spin-polarised): 17 min on 16 vCPUs (Intel Xeon).", "Together these used 4.7 vCPU-hours."]}}